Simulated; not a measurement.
{"subject": "A step of wet etching: the Si–O bond of Si(OH)₃–OPO(OH)₂, attacked in water by H₃O⁺ (hydrolysis), with 3 further water molecules", "context": "The cluster is a free molecule that stands for one site of phosphosilicate glass, with no lattice to hold it. The etchant is met in acid baths. Clusters and etchants are crossed systematically, so this needn't be a workable etch, and one step's rate isn't a film's etch rate.", "cluster_smiles": "O=P(O)(O)[O:2][Si:1](O)(O)O", "etchant_smiles": "[OH3+:3]", "numbered_atoms": "1 is the centre, 2 leaves it, and 3 or an atom like it attacks. Protons on N, O, S and halogens are free to move, so the names are of the starting forms.", "total_charge": 1, "method": {"search": "A learned potential (OrbMol-v2), with a correction for the solvent that we fitted to DFT, searched at random for the complexes, intermediates and saddles, with protons passing directly or by way of the other molecules. It kept only paths on which the named etchant breaks the named bond, though a water may bind the centre too, and which leave the cluster's other bonds whole. So an attack by another of the molecules, on another bond or on a capping group may be faster. Most of that search ran on a quicker network that we taught to copy the potential, which then refined the lowest. All structures are closed shells, so no path by way of radicals, or of the solid's own electrons and holes, was searched.", "structures_and_vibrations": "B3LYP-D4 in PySCF, in a C-PCM continuum of water with SMD's radii (but at least 2 Å for metals), then converged the lowest candidates, followed each saddle downhill to both its ends by relaxations in short steps, and gave the vibrations, by differences of its forces. Its basis is def2-SVP on H to F, and def2-TZVP on heavier atoms without the main groups' f functions, with diffuse functions on N, chalcogens and halogens. Every structure, vibration and energy here is from DFT or beyond. ", "energies": "Final energies are single points by PySCF, in the def2-TZVPD basis with density fitting, in SMD's continuum of water at 25 °C, with SMD18's radii for Br and I and at least 2 Å for each metal. Elements past Kr have def2's scalar-relativistic core potentials, and there is no other relativity, no spin–orbit coupling and no counterpoise correction. The second continuum is C-PCM, with 1.2 times the van der Waals radii (1.32 Å for H, and at least 2.4 Å for metals) and no surface tensions. The values in a vacuum are on the same structures. There most ions with two or more negative charges don't bind their last electrons, which only the basis holds in. CCSD(T) is a composite estimate of its basis limit in a vacuum, with ωB97M-V's solvation energy added: Hartree–Fock in quadruple zeta, MP2's correlation extrapolated from triple and quadruple zeta (both by PySCF), and Psi4's DLPNO-CCSD(T) less its local MP2 in triple zeta, with its normal cut-offs, but for a tight one on pairs and looser ones on triples. The bases are jun-cc-pV(n+d)Z for H, B to F and Al to Cl, cc-pwCVnZ for the d block, and aug-cc-pwCVnZ less its highest diffuse shell for the heavier p block, with core potentials from Cu on. The d block's outer cores and the heavier p block's d shells are correlated, and other cores are frozen. On 14 small reactions of ours, the local approximation was 0.014 eV (0.6% of their mean size) from canonical CCSD(T) on average, and at most 0.04 eV (3%), and bound every complex a little too weakly.", "charges_and_bond_orders": "Charges, Wiberg's bond orders (both in intrinsic atomic orbitals) and frontier levels are ωB97M-V's in SMD. Atoms are numbered by their lines in that point's own structure, and angles are in degrees.", "free_energies": "A free energy adds to each method's energy the zero-point and thermal terms of a rigid rotor and harmonic oscillator, with Grimme's free-rotor entropy for soft modes, at 1 mol/L. Each state is the lowest arrangement that was found for it, with no symmetry number or entropy of conformers, so values are for one bond. Changes of conformer and of hydrogen bonds, the moves of protons away from an intermediate's centre or within the reactants' and products' complexes, and a metal's uptake of water are all taken to be fast.", "barriers_and_rates": "The barrier is the largest rise in free energy along the path, from the separate reactants, their complex, or any intermediate that is reached before that rise's top. B3LYP-D4, with estimated thermal terms, judges which minima off the path are so reached. But where such a minimum seemed deep enough to raise the barrier, and its way in lay within about 30 kJ/mol of that top, ωB97M-V at 25 °C settles it for all methods. Every method's barrier is along the path that is lowest by ωB97M-V, which needn't be its own lowest. Rates are Eyring's, with no tunnelling or recrossing. The continuum is that of pure water at 25 °C at every temperature, which is a rough stand-in for a hot or concentrated bath, and its own entropy is counted in the energy. Bringing molecules together costs a gas's entropy here, so a barrier from the separate reactants probably grows too fast with temperature, by roughly 15 kJ/mol in 100 K, and these rates give no reliable activation energy."}, "known_errors": "These calculations missed their check against measurements, in every method. On 31 measured rates of molecules in water, ωB97M-V's barriers are 13 kJ/mol (17%) off on average, which is over a hundredfold in rate. It orders 49 of 53 clearly different pairs of molecules' rates rightly, but its differences are about as far off as the measured ones are large. Against 19 etch rates of Si, Ge and their compounds, each taken as one site's barrier, it's 27 kJ/mol (30%) off, and orders only 16 of 21 clear pairs rightly, so it doesn't predict selectivities. Its 22 activation energies are 30 kJ/mol (51%) too low on average. No molecule tested an oxidation, fluoride's attack on Si, or any bond of Si or Ge but Si–O, and nothing tested HfO₂, ZrO₂, a low-k film or any III–V compound but AlN. For Si–O bonds, ωB97M-V's barriers are 13 kJ/mol (19%) too high on average for four methylsiloxanes with H₃O⁺ and OH⁻, but 30 (30%) too low against six etch rates of silica. H₃O⁺ has to stay beside the bond, and one of its own few waters attacks, so its barrier is probably higher than in a bath. Water's own path also runs in such a bath, so a barrier above water's doesn't mean that this etchant slows the step. In our own tests, three new searches in place of the one, with an earlier and less thorough way of following them up, moved 102 barriers by 4 kJ/mol (6%) on average, 13 of them by over 10, and by at most 26. Converging and vibrating the structures again in a triple-zeta basis on every atom moved 21 smaller cases' barriers by 1.2 kJ/mol (1.4%) on average, and by at most 4. The forces leave out the grid's response. Adding it, on a finer grid, moved 34 structures' free energies by 0.3 kJ/mol on average (0.4% of a typical barrier), and by at most 3.", "separate_reactants": {"about": "The zero of every level is the cluster alone at 1 mol/L, and the etchant together with its waters at 1 mol/L, each in the continuum.", "cluster": {"centre": "Si6", "centre's_charge": 1.98, "centre's_neighbours": [{"atoms": "Si6–O5", "group": "O(P), which leaves", "length_ang": 1.662, "bond_order": 0.63, "charge": -0.98, "hydrogen_bonds_accepted": 0}, {"atoms": "Si6–O7", "group": "OH", "length_ang": 1.619, "bond_order": 0.78, "charge": -0.9, "hydrogen_bonds_accepted": 0, "angle_from_the_leaving_atom": 111}, {"atoms": "Si6–O8", "group": "OH", "length_ang": 1.632, "bond_order": 0.75, "charge": -0.9, "hydrogen_bonds_accepted": 1, "angle_from_the_leaving_atom": 101}, {"atoms": "Si6–O9", "group": "OH", "length_ang": 1.617, "bond_order": 0.79, "charge": -0.9, "hydrogen_bonds_accepted": 0, "angle_from_the_leaving_atom": 110}], "highest_filled_eV": -11.441, "lowest_empty_eV": 0.511}, "etchant_with_its_waters": {"molecules": "H₃O⁺ + 3 H₂O", "highest_filled_eV": -12.24, "imaginary_modes_counted_as_real_per_cm": ["30i"]}}, "mechanism": "associative: the centre takes a new group, and the bond breaks afterwards", "lowest_path_found": [{"point": "the reactants' complex", "molecules": "SiH₅PO₇ + H₃O⁺ + 3 H₂O", "free_energy_at_25_C_kJ_per_mol": {"r²SCAN-D4": -0.3}, "energy_without_thermal_terms_by_ωB97M-V_kJ_per_mol": -65.7, "centre": "Si6", "centre's_charge": 1.97, "centre's_neighbours": [{"atoms": "Si6–O5", "group": "O(P), which leaves", "length_ang": 1.652, "bond_order": 0.64, "charge": -0.98, "hydrogen_bonds_accepted": 0}, {"atoms": "Si6–O7", "group": "OH", "length_ang": 1.639, "bond_order": 0.73, "charge": -0.88, "hydrogen_bonds_accepted": 1, "angle_from_the_leaving_atom": 101}, {"atoms": "Si6–O8", "group": "OH", "length_ang": 1.611, "bond_order": 0.81, "charge": -0.92, "hydrogen_bonds_accepted": 0, "angle_from_the_leaving_atom": 113}, {"atoms": "Si6–O9", "group": "OH", "length_ang": 1.623, "bond_order": 0.78, "charge": -0.9, "hydrogen_bonds_accepted": 0, "angle_from_the_leaving_atom": 110}]}, {"point": "saddle 1", "what": "Between the two ends of its descents, Si6–O12 forms.", "unstable_mode_per_cm": "101i", "that_mode_mostly_changes": ["Si6–O12"], "free_energy_at_25_C_kJ_per_mol": {"ωB97M-V": 38.5, "PBE0-D3(BJ)": 37.0, "r²SCAN-D4": 33.3, "LC-ωPBE-D3(BJ)": 43.5, "CCSD(T)": 45.5, "ωB97M-V in C-PCM": 45.6}, "energy_without_thermal_terms_by_ωB97M-V_kJ_per_mol": -42.1, "note": "By ωB97M-V, with the thermal terms, it lies under a neighbouring minimum, and so is no barrier from that side.", "centre": "Si6", "centre's_charge": 1.92, "centre's_neighbours": [{"atoms": "Si6–O5", "group": "O(P), which leaves", "length_ang": 1.7, "bond_order": 0.6, "charge": -0.97, "hydrogen_bonds_accepted": 0}, {"atoms": "Si6–O7", "group": "OH", "length_ang": 1.646, "bond_order": 0.73, "charge": -0.88, "hydrogen_bonds_accepted": 1, "angle_from_the_leaving_atom": 102}, {"atoms": "Si6–O8", "group": "OH", "length_ang": 1.631, "bond_order": 0.77, "charge": -0.9, "hydrogen_bonds_accepted": 0, "angle_from_the_leaving_atom": 101}, {"atoms": "Si6–O9", "group": "OH", "length_ang": 1.645, "bond_order": 0.73, "charge": -0.88, "hydrogen_bonds_accepted": 1, "angle_from_the_leaving_atom": 98}, {"atoms": "Si6–O12", "group": "OH₂", "length_ang": 2.368, "bond_order": 0.17, "charge": -0.73, "hydrogen_bonds_accepted": 0, "angle_from_the_leaving_atom": 178}], "other_imaginary_modes_counted_as_real_per_cm": ["80i"]}, {"point": "intermediate 1", "what": "an adduct", "molecules": "SiH₇PO₈ + H₃O⁺ + 2 H₂O", "free_energy_at_25_C_kJ_per_mol": {"ωB97M-V": 38.7, "PBE0-D3(BJ)": 36.4, "r²SCAN-D4": 32.4, "LC-ωPBE-D3(BJ)": 42.1, "CCSD(T)": 45.1, "ωB97M-V in C-PCM": 47.8}, "energy_without_thermal_terms_by_ωB97M-V_kJ_per_mol": -48.2, "centre": "Si6", "centre's_charge": 1.9, "centre's_neighbours": [{"atoms": "Si6–O5", "group": "O(P), which leaves", "length_ang": 1.742, "bond_order": 0.55, "charge": -0.97, "hydrogen_bonds_accepted": 0}, {"atoms": "Si6–O7", "group": "OH", "length_ang": 1.656, "bond_order": 0.72, "charge": -0.89, "hydrogen_bonds_accepted": 1, "angle_from_the_leaving_atom": 98}, {"atoms": "Si6–O8", "group": "OH", "length_ang": 1.643, "bond_order": 0.75, "charge": -0.91, "hydrogen_bonds_accepted": 0, "angle_from_the_leaving_atom": 96}, {"atoms": "Si6–O9", "group": "OH", "length_ang": 1.658, "bond_order": 0.71, "charge": -0.88, "hydrogen_bonds_accepted": 1, "angle_from_the_leaving_atom": 94}, {"atoms": "Si6–O12", "group": "OH₂", "length_ang": 2.049, "bond_order": 0.3, "charge": -0.68, "hydrogen_bonds_accepted": 0, "angle_from_the_leaving_atom": 177}]}, {"point": "saddle 2", "what": "Between the two ends of its descents, H21 moves from O9 to O12.", "unstable_mode_per_cm": "352i", "that_mode_mostly_changes": ["O9–H21", "O12–H21"], "free_energy_at_25_C_kJ_per_mol": {"ωB97M-V": 49.3, "PBE0-D3(BJ)": 43.3, "r²SCAN-D4": 38.1, "LC-ωPBE-D3(BJ)": 48.5, "CCSD(T)": 56.1, "ωB97M-V in C-PCM": 45.5}, "energy_without_thermal_terms_by_ωB97M-V_kJ_per_mol": -21.8, "note": "By ωB97M-V, with the thermal terms, it lies under a neighbouring minimum, and so is no barrier from that side.", "centre": "Si6", "centre's_charge": 1.89, "centre's_neighbours": [{"atoms": "Si6–O5", "group": "O(P), which leaves", "length_ang": 1.915, "bond_order": 0.4, "charge": -0.97, "hydrogen_bonds_accepted": 0}, {"atoms": "Si6–O7", "group": "OH", "length_ang": 1.654, "bond_order": 0.73, "charge": -0.91, "hydrogen_bonds_accepted": 0, "angle_from_the_leaving_atom": 88}, {"atoms": "Si6–O8", "group": "OH", "length_ang": 1.682, "bond_order": 0.66, "charge": -0.87, "hydrogen_bonds_accepted": 1, "angle_from_the_leaving_atom": 86}, {"atoms": "Si6–O9", "group": "OH", "length_ang": 1.768, "bond_order": 0.52, "charge": -0.8, "hydrogen_bonds_accepted": 1, "angle_from_the_leaving_atom": 178}, {"atoms": "Si6–O13", "group": "OH", "length_ang": 1.655, "bond_order": 0.72, "charge": -0.89, "hydrogen_bonds_accepted": 1, "angle_from_the_leaving_atom": 90}], "other_changing_bonds": [{"atoms": "O9–H21", "length_ang": 1.262, "bond_order": 0.37}, {"atoms": "O12–H21", "length_ang": 1.157, "bond_order": 0.47}]}, {"point": "intermediate 2", "what": "an adduct", "molecules": "SiH₆PO₈⁻ + 2 H₃O⁺ + H₂O", "free_energy_at_25_C_kJ_per_mol": {"ωB97M-V": 59.1, "PBE0-D3(BJ)": 48.9, "r²SCAN-D4": 42.9, "LC-ωPBE-D3(BJ)": 55.4, "CCSD(T)": 65.2, "ωB97M-V in C-PCM": 62.6}, "energy_without_thermal_terms_by_ωB97M-V_kJ_per_mol": -20.2, "centre": "Si6", "centre's_charge": 1.89, "centre's_neighbours": [{"atoms": "Si6–O5", "group": "O(P), which leaves", "length_ang": 1.823, "bond_order": 0.47, "charge": -0.98, "hydrogen_bonds_accepted": 0}, {"atoms": "Si6–O7", "group": "OH", "length_ang": 1.679, "bond_order": 0.68, "charge": -0.87, "hydrogen_bonds_accepted": 1, "angle_from_the_leaving_atom": 88}, {"atoms": "Si6–O8", "group": "OH", "length_ang": 1.669, "bond_order": 0.69, "charge": -0.88, "hydrogen_bonds_accepted": 1, "angle_from_the_leaving_atom": 89}, {"atoms": "Si6–O9", "group": "OH", "length_ang": 1.769, "bond_order": 0.55, "charge": -0.83, "hydrogen_bonds_accepted": 1, "angle_from_the_leaving_atom": 178}, {"atoms": "Si6–O13", "group": "OH", "length_ang": 1.692, "bond_order": 0.65, "charge": -0.84, "hydrogen_bonds_accepted": 1, "angle_from_the_leaving_atom": 88}]}, {"point": "saddle 3", "what": "Between the two ends of its descents, Si6–O5 breaks.", "unstable_mode_per_cm": "89i", "that_mode_mostly_changes": ["O5–Si6"], "free_energy_at_25_C_kJ_per_mol": {"ωB97M-V": 55.0, "PBE0-D3(BJ)": 51.2, "r²SCAN-D4": 46.3, "LC-ωPBE-D3(BJ)": 57.0, "CCSD(T)": 61.7, "ωB97M-V in C-PCM": 51.9}, "energy_without_thermal_terms_by_ωB97M-V_kJ_per_mol": -19.4, "note": "By ωB97M-V, with the thermal terms, it lies under a neighbouring minimum, and so is no barrier from that side.", "centre": "Si6", "centre's_charge": 1.9, "centre's_neighbours": [{"atoms": "Si6–O5", "group": "O(P), which leaves", "length_ang": 2.105, "bond_order": 0.3, "charge": -0.99, "hydrogen_bonds_accepted": 0}, {"atoms": "Si6–O7", "group": "OH", "length_ang": 1.675, "bond_order": 0.67, "charge": -0.87, "hydrogen_bonds_accepted": 1, "angle_from_the_leaving_atom": 83}, {"atoms": "Si6–O8", "group": "OH", "length_ang": 1.658, "bond_order": 0.71, "charge": -0.88, "hydrogen_bonds_accepted": 1, "angle_from_the_leaving_atom": 82}, {"atoms": "Si6–O9", "group": "OH", "length_ang": 1.717, "bond_order": 0.59, "charge": -0.85, "hydrogen_bonds_accepted": 1, "angle_from_the_leaving_atom": 176}, {"atoms": "Si6–O13", "group": "OH", "length_ang": 1.637, "bond_order": 0.77, "charge": -0.92, "hydrogen_bonds_accepted": 0, "angle_from_the_leaving_atom": 87}]}, {"point": "the products' complex", "molecules": "H₃PO₄ + SiH₄O₄ + H₃O⁺ + 2 H₂O", "energy_without_thermal_terms_by_ωB97M-V_kJ_per_mol": -57.2, "centre": "Si6", "centre's_charge": 1.97, "centre's_neighbours": [{"atoms": "Si6–O5", "group": "OH(P), which leaves", "length_ang": 4.84, "bond_order": 0, "charge": -0.88, "hydrogen_bonds_accepted": 0}, {"atoms": "Si6–O7", "group": "OH", "length_ang": 1.61, "bond_order": 0.81, "charge": -0.93, "hydrogen_bonds_accepted": 0}, {"atoms": "Si6–O8", "group": "OH", "length_ang": 1.649, "bond_order": 0.69, "charge": -0.87, "hydrogen_bonds_accepted": 1}, {"atoms": "Si6–O9", "group": "OH", "length_ang": 1.626, "bond_order": 0.78, "charge": -0.91, "hydrogen_bonds_accepted": 0}, {"atoms": "Si6–O10", "group": "OH", "length_ang": 1.654, "bond_order": 0.69, "charge": -0.87, "hydrogen_bonds_accepted": 1}]}], "barrier": {"range_over_the_methods_kJ_per_mol": 18.6, "that_range_as_percent_of_ωB97M-V's_barrier": 31, "by_ωB97M-V_it_runs": "from the separate reactants to intermediate 2", "its_parts_by_ωB97M-V_kJ_per_mol": {"energy_in_a_vacuum": -64.4, "the_continuum": 44.2, "zero_point_energy": 15.6, "thermal_enthalpy": -9.6, "minus_T_times_entropy": 73.4}, "the_same_rise_by_the_structures'_B3LYP-D4_kJ_per_mol": 58.0}, "rates": [{"celsius": 25, "barrier_by_ωB97M-V_kJ_per_mol": 59.1, "log10_of_the_rate_per_second_with_1_mol_per_L_of_etchant": {"ωB97M-V": 2.4, "PBE0-D3(BJ)": 3.5, "r²SCAN-D4": 4.6, "LC-ωPBE-D3(BJ)": 2.8, "CCSD(T)": 1.4, "ωB97M-V in C-PCM": 1.8}, "log10_of_the_dilute_rate_constant_from_the_separate_reactants_by_ωB97M-V_L_per_mol_s": 2.4}, {"celsius": 80, "barrier_by_ωB97M-V_kJ_per_mol": 72.2, "log10_of_the_rate_per_second_with_1_mol_per_L_of_etchant": {"ωB97M-V": 2.2, "r²SCAN-D4": 4.2, "LC-ωPBE-D3(BJ)": 2.6, "CCSD(T)": 1.3, "ωB97M-V in C-PCM": 1.7}}, {"celsius": 160, "barrier_by_ωB97M-V_kJ_per_mol": 91.1, "log10_of_the_rate_per_second_with_1_mol_per_L_of_etchant": {"ωB97M-V": 2.0, "PBE0-D3(BJ)": 3.1, "r²SCAN-D4": 3.7, "LC-ωPBE-D3(BJ)": 2.4, "CCSD(T)": 1.2, "ωB97M-V in C-PCM": 1.5}}], "net_reaction": {"about": "That bond's reaction with the neutral reagent, between separate molecules in the continuum with no explicit water, each at 1 mol/L but for water, which is pure. Against eight measured equilibria, ωB97M-V's net reactions are 28 kJ/mol (109%) too favourable for the four in which HF replaces a borate's OH, and 6 (47%) off on average for the rest.", "smiles": "O + O=P(O)(O)O[Si](O)(O)O >> O=P(O)(O)O + O[Si](O)(O)O", "free_energy_at_25_C_kJ_per_mol": {"ωB97M-V": -7.4, "PBE0-D3(BJ)": -7.0, "r²SCAN-D4": -8.4, "LC-ωPBE-D3(BJ)": -5.6, "CCSD(T)": -5.8, "ωB97M-V in C-PCM": -5.6}, "energy_without_thermal_terms_by_ωB97M-V_kJ_per_mol": 11.2}, "starts_in_the_search": 9604, "series": ["Si(OH)₃ bound to a glass's dopant through O, in which what changes is the group that leaves", "Si(OH)₃–OPO(OH)₂ with each etchant"], "structures_ang": {"the separate cluster": ["O -0.582 2.115 -0.240", "P 0.172 1.199 -1.285", "O 1.062 1.993 -2.139", "O -0.923 0.339 -2.044", "O 0.894 0.078 -0.455", "Si 0.481 -0.945 0.788", "O 0.092 -2.417 0.239", "O -0.746 -0.121 1.479", "O 1.769 -1.212 1.728", "H -0.997 1.615 0.496", "H -1.496 0.835 -2.657", "H -0.673 -2.530 -0.346", "H -1.244 -0.471 2.234", "H 2.190 -0.479 2.203"], "the reactants' complex": ["O 2.176 0.215 -0.435", "P 1.849 -1.142 0.076", "O 2.176 -1.420 1.564", "O 2.677 -2.198 -0.750", "O 0.328 -1.493 -0.085", "Si -1.017 -1.382 -1.038", "O -2.081 -0.683 -0.005", "O -0.755 -0.547 -2.390", "O -1.456 -2.863 -1.534", "O -0.738 2.170 -2.346", "O 0.785 -0.178 3.267", "O 0.588 2.178 -0.090", "O -0.999 1.200 1.686", "H 1.618 -0.896 2.275", "H 2.575 -3.129 -0.482", "H -3.004 -0.560 -0.276", "H -0.761 0.442 -2.392", "H -1.605 -3.569 -0.887", "H -0.269 2.582 -3.090", "H -1.617 2.584 -2.329", "H 0.064 2.252 -0.951", "H 1.313 0.464 3.768", "H 0.121 0.358 2.766", "H 1.258 1.411 -0.224", "H -0.063 1.863 0.635", "H -1.521 0.542 1.166", "H -1.641 1.797 2.101"], "saddle 1": ["O 0.927 -0.040 -2.155", "P 1.159 -1.380 -1.535", "O 1.316 -2.561 -2.558", "O 2.498 -1.517 -0.742", "O -0.009 -1.753 -0.569", "Si -1.203 -0.908 0.298", "O -1.553 0.340 -0.715", "O -2.335 -2.070 0.470", "O -0.309 -0.524 1.625", "O 2.316 0.238 1.231", "O -0.656 2.870 0.049", "O -2.828 0.261 1.563", "O 1.622 1.965 -0.614", "H 0.620 -2.624 -3.237", "H 2.564 -0.895 0.047", "H -0.955 0.393 -1.488", "H -2.118 -2.940 0.100", "H -0.776 -0.024 2.312", "H 0.723 2.390 -0.308", "H 1.436 -0.022 1.595", "H 2.928 0.339 1.977", "H -1.176 2.050 -0.108", "H -0.739 3.055 0.998", "H -3.241 0.980 1.059", "H -3.562 -0.312 1.836", "H 1.377 1.260 -1.300", "H 1.975 1.431 0.168"], "intermediate 1": ["O 0.897 -0.056 -2.081", "P 1.105 -1.395 -1.441", "O 1.256 -2.582 -2.464", "O 2.456 -1.536 -0.665", "O -0.058 -1.742 -0.479", "Si -1.282 -0.884 0.416", "O -1.511 0.368 -0.644", "O -2.349 -2.132 0.468", "O -0.295 -0.590 1.715", "O 2.282 0.246 1.291", "O -0.623 2.862 0.156", "O -2.748 0.040 1.510", "O 1.634 1.956 -0.575", "H 0.553 -2.648 -3.134", "H 2.535 -0.909 0.117", "H -0.870 0.377 -1.386", "H -2.060 -2.940 0.017", "H -0.710 -0.199 2.499", "H 0.741 2.402 -0.283", "H 1.400 -0.031 1.644", "H 2.882 0.356 2.045", "H -0.965 3.599 -0.375", "H -1.155 2.074 -0.101", "H -2.817 1.006 1.415", "H -3.643 -0.314 1.370", "H 1.380 1.246 -1.253", "H 1.966 1.425 0.219"], "saddle 2": ["O -3.708 -0.421 -2.107", "P -2.225 -0.677 -1.673", "O -2.150 -2.080 -0.993", "O -1.498 -0.680 -3.036", "O -1.687 0.370 -0.728", "Si -0.629 0.459 0.865", "O -1.631 1.669 1.382", "O -1.070 -1.144 1.124", "O 0.325 0.584 2.348", "O 3.338 0.144 0.444", "O 0.821 0.385 -2.845", "O 2.466 -0.451 2.785", "O 0.719 0.740 -0.053", "H -1.725 -1.973 -0.076", "H -0.550 -0.286 -3.026", "H -2.378 1.863 0.798", "H -0.663 -1.588 1.882", "H -0.170 0.764 3.162", "H 3.893 0.939 0.395", "H -4.382 -0.536 -1.412", "H 1.432 0.038 2.613", "H 2.972 -0.236 1.922", "H 0.935 1.185 -3.385", "H 2.919 0.011 3.511", "H 1.574 -0.188 -3.063", "H 2.427 0.439 0.194", "H 0.646 0.669 -1.029"], "intermediate 2": ["O 0.966 2.777 2.316", "P 0.462 1.398 2.613", "O 1.379 0.826 3.768", "O -1.013 1.386 3.168", "O 0.506 0.442 1.415", "Si -0.568 -0.172 0.076", "O -1.882 0.115 1.081", "O 0.270 -1.614 0.105", "O -1.579 -0.807 -1.230", "O 1.236 3.183 -0.134", "O 1.291 -2.951 -2.048", "O -0.842 -2.172 -3.144", "O 0.013 1.102 -0.875", "H 1.126 -0.050 4.111", "H -1.609 0.922 2.506", "H -2.760 -0.140 0.763", "H 0.939 -1.655 0.804", "H -2.305 -0.234 -1.521", "H 0.766 2.330 -0.503", "H 1.176 3.083 0.913", "H -1.195 -1.574 -2.311", "H 2.091 -2.518 -2.386", "H 1.053 -2.469 -1.216", "H 0.065 -2.561 -2.814", "H -1.458 -2.916 -3.273", "H 2.175 3.148 -0.393", "H -0.305 1.121 -1.790"], "saddle 3": ["O 1.402 2.595 2.493", "P 0.678 1.224 2.472", "O 1.288 0.548 3.754", "O -0.856 1.418 2.729", "O 0.890 0.453 1.203", "Si -0.265 0.004 -0.499", "O -1.549 0.240 0.551", "O 0.537 -1.442 -0.394", "O -1.168 -0.470 -1.880", "O 1.769 3.444 0.094", "O 0.048 -3.858 -1.542", "O -1.932 -2.736 -2.578", "O 0.407 1.326 -1.193", "H 0.861 -0.280 4.037", "H -1.366 1.012 1.956", "H -2.430 0.161 0.154", "H 1.121 -1.515 0.375", "H -1.479 0.246 -2.454", "H 2.703 3.555 -0.151", "H 1.561 3.001 1.570", "H -1.678 -1.754 -2.288", "H 0.734 -4.097 -2.186", "H 0.357 -3.020 -1.112", "H -1.144 -3.320 -2.194", "H -2.753 -2.990 -2.119", "H 1.339 4.286 -0.134", "H 0.924 1.966 -0.663"], "the products' complex": ["O 1.929 -0.505 1.227", "P 1.849 0.947 1.558", "O 3.007 1.454 2.501", "O 0.597 1.328 2.415", "O 1.932 1.885 0.311", "Si -2.391 -0.272 0.605", "O -2.135 1.058 -0.264", "O -1.533 -0.152 2.008", "O -4.000 -0.339 0.831", "O -1.816 -1.654 -0.097", "O 0.193 1.489 -1.558", "O 1.071 -0.772 -2.833", "O 0.774 -1.921 -0.511", "H 3.905 1.400 2.129", "H -0.221 0.764 2.265", "H 1.259 1.720 -0.438", "H -1.507 -0.901 2.624", "H -4.389 -1.045 1.368", "H -2.316 -2.060 -0.824", "H 1.977 -0.738 -3.183", "H 0.930 -1.519 -1.428", "H -1.277 1.204 -0.743", "H 0.124 2.250 -2.157", "H 0.484 0.725 -2.114", "H 0.529 -1.155 -3.543", "H -0.217 -1.873 -0.341", "H 1.242 -1.318 0.190"]}, "run_times": ["search by a learned potential (OrbMol-v2) plus a model of solvation (27 atoms): 919 s on 32 vCPUs (AMD EPYC).", "convergence of saddles, with the descents to their ends, by B3LYP-D4 in C-PCM water, in PySCF, 5 runs (27 atoms): 364 to 914 s each on 8 vCPUs (AMD EPYC).", "relaxation of the lowest candidates by B3LYP-D4 in C-PCM water, in PySCF, 7 runs (14 to 27 atoms): 78 to 645 s each on 8 vCPUs (AMD EPYC, Intel Xeon).", "vibrations by B3LYP-D4 in C-PCM water, in PySCF, 8 runs (27 atoms): 453 to 778 s each on 32 vCPUs (AMD EPYC, Intel Xeon).", "def2-TZVPD single points in PySCF, in four functionals in SMD water, and in ωB97M-V also in C-PCM and a vacuum, 10 runs (27 atoms): 463 to 896 s each on 8 vCPUs (AMD EPYC, Intel Xeon).", "search by a learned potential (OrbMol-v2) plus a model of solvation, 3 runs (13 to 14 atoms): 116 to 310 s each on 16 vCPUs (AMD EPYC, Intel Xeon).", "vibrations by B3LYP-D4 in C-PCM water, in PySCF (14 atoms): 196 s on 16 vCPUs (AMD EPYC).", "relaxation of the lowest candidates by B3LYP-D4 in C-PCM water, in PySCF, 4 runs (3 to 13 atoms): 17 to 107 s each on 4 vCPUs (AMD EPYC).", "vibrations by B3LYP-D4 in C-PCM water, in PySCF, 4 runs (3 to 13 atoms): 7 to 149 s each on 4 vCPUs (AMD EPYC, Intel Xeon).", "search by a learned potential (OrbMol-v2) plus a model of solvation, 3 runs (3 to 9 atoms): 10 to 208 s each on 4 vCPUs (AMD EPYC).", "def2-TZVPD single points in PySCF, in four functionals in SMD water, and in ωB97M-V also in C-PCM and a vacuum, 5 runs (3 to 14 atoms): 18 to 249 s each on 4 vCPUs (AMD EPYC, Intel Xeon)."]}